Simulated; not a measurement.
{"formula": "C5H10N7NaO2", "space_group": "P-1", "property": "spin–orbit splittings at the band edges", "method": {"name": "r²SCAN with spin–orbit coupling", "program": "dft", "known_error": "In our tests on 11 semiconductors with no atom heavier than tellurium, r²SCAN's split-off energies were typically 5% under the measured ones (in Carrier and Wei, arXiv:cond-mat/0403409), while its gaps are usually too narrow, and its spin splittings have had only one test against measurement (Sakano et al., arXiv:1205.3005)."}, "notes": ["The bands, and so the gap, were made self-consistent with spin–orbit coupling, with no atom moved.", "The crystal has an inversion, which with time reversal keeps every level twofold, so no band's spins are split.", "Coordinates of k are in the reciprocal axes of the conventional cell.", "The remaining notes are on the crystal's structure and ground state.", "The gap in r²SCAN+rVV10 is typically 20 to 30% too narrow, by our tests."], "structure": {"cell": {"a": 6.919, "b": 8.124, "c": 8.423, "alpha": 92.73, "beta": 91.83, "gamma": 106.25}, "sites": [["Na", "2i", 0.1352, 0.0807, 0.1683], ["C", "2i", 0.1984, 0.5624, 0.6797], ["C", "2i", 0.2136, 0.3475, 0.8823], ["C", "2i", 0.25, 0.5137, 0.0864], ["C", "2i", 0.3953, 0.7599, 0.484], ["C", "2i", 0.4031, 0.676, 0.6363], ["O", "2i", 0.108, 0.1899, 0.4185], ["O", "2i", 0.2013, 0.9516, 0.9245], ["N", "2i", 0.2122, 0.5029, 0.8383], ["N", "2i", 0.2363, 0.6122, 0.9685], ["N", "2i", 0.2369, 0.349, 0.0395], ["N", "2i", 0.2374, 0.8051, 0.4249], ["N", "2i", 0.3004, 0.8854, 0.2929], ["N", "2i", 0.4477, 0.1908, 0.6083], ["N", "2i", 0.4881, 0.8877, 0.2735], ["H", "2i", -0.0154, 0.1799, 0.4772], ["H", "2i", 0.0851, 0.6326, 0.6789], ["H", "2i", 0.1466, 0.4491, 0.5979], ["H", "2i", 0.2094, 0.1768, 0.4972], ["H", "2i", 0.2009, 0.2409, 0.7975], ["H", "2i", 0.2182, 0.8393, 0.9482], ["H", "2i", 0.2679, 0.5618, 0.2092], ["H", "2i", 0.32, 1.0073, 0.8649], ["H", "2i", 0.4585, 0.776, 0.7319], ["H", "2i", 0.5122, 0.6014, 0.63]], "relaxed_in": "r²SCAN+rVV10", "starting_structure": "a measured one from the Crystallography Open Database"}, "values": {"r²SCAN_gap_without_the_coupling_eV": 5.35, "r²SCAN_gap_with_the_coupling_eV": 5.35, "valence_top_at": "zone-boundary point k = (0, 0, 0.5)", "conduction_bottom_at": "zone-boundary point k = (0.5, −0.5, 0)", "valence_spin_splitting_meV": 0, "valence_spin_splitting_coefficient_α_eV_Å": 0, "conduction_spin_splitting_meV": 0, "conduction_spin_splitting_coefficient_α_eV_Å": 0}, "ground_state": {"method": "r²SCAN+rVV10", "program": "dft", "energy_above_hull_meV_per_atom": 188, "magnetic_order": "none"}, "notes_on_the_results": {"notes": ["Without the coupling, neither edge is a threefold level that lies clear of the other bands, so no split-off energy is given.", "The remaining notes are on the crystal's structure and ground state.", "Its volume ends 5% smaller than in the measured structure from which it began. The calculation leaves out thermal and zero-point expansion."]}, "run_times": {"this_property": ["r²SCAN single point, 2 runs (50 atoms): 8 s (24 k-points) and 17 s (96 k-points) on 16 vCPUs (AMD EPYC).", "r²SCAN single point with band energies, 3 runs (50 atoms, 24 k-points): from 15 s (bands at 45 k-points) to 30 s (bands at 107 k-points) on 16 vCPUs (AMD EPYC), summing to 62 s.", "r²SCAN+SOC single point with band energies (50 atoms, 24 k-points, with a search for the band edges over many further k-points): 23 s on 16 vCPUs (AMD EPYC).", "Together these used 29 vCPU-minutes."]}}